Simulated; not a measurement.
{"what": "The passage of one Mn atom through monolayer 1H-WS₂ with two neighbouring S vacancies in the upper face.", "series": ["Metals through monolayer 1H-WS₂ with two neighbouring S vacancies in the upper face (the metal changes)", "Mn through openings in monolayer 1H-WS₂ (the opening changes)"], "method": "Plane-wave PAW DFT in our DFT code, with a smooth cutoff about 480 eV, Gaussian smearing of 0.01 eV, a dipole correction and a search for lower electronic states at each minimum and top. Structures, and every value that names no other method, are from r²SCAN+rVV10 on Γ alone, at its own lattice constant. The values of HSE06+rVV10, rev-vdW-DF2, RPBE are single points at those structures, and not their own minima or saddles. HSE06's rVV10 has our DFT code's own fitted damping. RPBE has no dispersion. Each value under energies includes the change that r²SCAN+rVV10 gave on a Γ-centred 3×3 k-mesh. The periodic cell is neutral, with one guest, and the sheet free-standing, with no substrate, metal film or field. Energies are static, with no zero-point or thermal terms, and with collinear spin and no spin–orbit coupling.", "search": "The learned potential PET-MAD-S 1.6 proposed the structures: it dropped the atom on up to ten spots of each face (or of one, where they're alike) and put it at 16 random places in the sheet, all within 2.3 Å of the defect's middle, and relaxed 14 ways through, of which 3 had their minima relaxed in DFT. The minima and tops given here were then relaxed in r²SCAN+rVV10, with every atom free and the cell fixed, the tops by a climbing elastic band. The atom was also dropped into the widest channel in r²SCAN+rVV10 itself. The path is the lowest over all those hops, which may be joined through copies by symmetry. Hops that looked far lower than the highest weren't climbed. No path was tried on which the atom stays behind in place of one of the sheet's, so a lower route may exist.", "lab_check": "The barriers are unchecked, as we found no measured one for a metal's passage through a known opening. Against related measurements, mostly on supported sheets or bulk crystals, r²SCAN+rVV10 missed two of our marks. Taking a top under the free atom's energy plus 0.3 eV as passable, it gave 4 of 5 reported outcomes (3 of them inferred with DFT's help), but not the only one that was blocked, Au at bilayer silica. For K on graphene it gave a binding 46% (0.46 eV) stronger, and a height just over 7% lower, than those on graphite, against marks of 25% and 7%. It met our marks on 6 bond lengths in graphene's holes (1.2% off on average; 4 are EXAFS fits of N-doped carbon powders) and on adatoms' sites and magnetism (5 of 6 right, but not Co's site).", "known_errors": "The search can miss a lower path or minimum. A second one, with other random starts and twice the effort, moved 5 of 58 random cases' barriers by over 0.1 eV: one down by 0.4 eV (53%), and four up by 8 to 14%. Another learned potential led DFT to a barrier over 0.1 eV lower in 2 of 27 (by 4 to 5%), and to such a deeper minimum in 1 of 28 (by 7% of its binding). Cells about twice as large moved 10 barriers by 0.05 eV on average (1.5% of their mean, but 45% of the smallest), and their binding energies by up to 7%, though the cases that depend most on the k-mesh weren't among them. In 4 cases VASP, on the same structures, differed by up to 0.02 eV in the barrier (at most 8%) and up to 0.13 eV in the binding energy (29% of that one).", "definitions": "A minimum counts if the guest has pulled none of the sheet's atoms from its place and lies within 3.1 Å of the defect's axis, or else only where no other was found. A landing is the lowest such one that an atom dropped from that side relaxed into, which can lie within the sheet, or at which the proposed paths stopped at over 2.1 Å from the middle on that side, if the way from there has the same top. A barrier is the path's top over that landing, so it leaves out the energy to get away again afterwards. The binding energy is the free atom's and the empty sheet's, less that of the deepest minimum that counts, which needn't lie on the path. A height is over the sheet's middle plane, as that lies about the atom. The solid metal is Mn started in its antiferromagnetic γ form, which in r²SCAN+rVV10 slides to bcc.", "empty_sheet": {"cell": "W27S52", "unstrained_lattice_constant_A": 3.17, "faces_are_alike": false, "widest_straight_channel_radius_to_the_nuclei_A": 1.66, "cell_moment_muB": {"r²SCAN+rVV10": 0.0, "HSE06+rVV10": 0.0, "rev-vdW-DF2": 0.0, "RPBE": 0.0}, "highest_filled_and_lowest_empty_level_from_the_upper_vacuum_eV": {"r²SCAN+rVV10": [-5.89, -4.6], "HSE06+rVV10": [-6.15, -4.44]}, "about": "This is the lowest form that was found from starts near the plain cut. One whose atoms have hopped to other sites could be lower.", "largest_move_as_the_opening_relaxed_A": 0.27}, "free_atom_moment_muB": {"r²SCAN+rVV10": 5.0, "HSE06+rVV10": 5.0, "rev-vdW-DF2": 5.0, "RPBE": 5.0}, "outcome": "In r²SCAN+rVV10 the cell's moment is 3 μB at the upper landing and 1 at the top, so the barrier assumes that the spin changes freely on the way.", "energies": {"barrier_from_above_eV": {"r²SCAN+rVV10": 4.11, "HSE06+rVV10": 4.92, "rev-vdW-DF2": 3.35, "RPBE": 3.83}, "barrier_from_below_eV": {"r²SCAN+rVV10": 2.38, "HSE06+rVV10": 3.26, "rev-vdW-DF2": 1.29, "RPBE": 1.93}, "binding_energy_eV": {"r²SCAN+rVV10": 3.25, "HSE06+rVV10": 2.91, "rev-vdW-DF2": 3.25, "RPBE": 2.66}, "top_over_the_free_atom_eV": {"r²SCAN+rVV10": 0.86, "HSE06+rVV10": 2.01, "rev-vdW-DF2": 0.1, "RPBE": 1.17}, "deepest_minimum_over_the_solid_metal_eV": {"r²SCAN+rVV10": 0.21}, "top_over_the_solid_metal_eV": {"r²SCAN+rVV10": 4.32}, "deepest_minimum_over_an_adatom_on_the_perfect_sheet_eV": {"r²SCAN+rVV10": -2.62, "HSE06+rVV10": -2.58, "rev-vdW-DF2": -2.81, "RPBE": -2.71}, "top_over_an_adatom_on_the_perfect_sheet_eV": {"r²SCAN+rVV10": 1.49, "HSE06+rVV10": 2.34, "rev-vdW-DF2": 0.54, "RPBE": 1.12}}, "agreement": {"barrier_from_above": "The 4 functionals span 1.57 eV (38% of r²SCAN+rVV10's value), and agree on the sign.", "binding_energy": "The 4 functionals span 0.59 eV (18% of r²SCAN+rVV10's value), and agree on the sign.", "top_over_the_free_atom": "The 4 functionals span 1.91 eV (222% of r²SCAN+rVV10's value), and agree on the sign."}, "rates": {"about": "log₁₀ of the passages a second of an atom at the upper landing, by Arrhenius's law with an assumed, and not calculated, attempt frequency of 10¹³ per second. It leaves out getting away on the far side, and the atom's leaving by easier ways.", "at_100_C": {"r²SCAN+rVV10": -42.5, "HSE06+rVV10": -53.4, "rev-vdW-DF2": -32.2, "RPBE": -38.7, "spread_in_decades": 21.2}, "at_400_C": {"r²SCAN+rVV10": -17.8, "HSE06+rVV10": -23.8, "rev-vdW-DF2": -12.1, "RPBE": -15.7, "spread_in_decades": 11.8}}, "landing_from_above": {"height_A": 1.9, "nearest_neighbours_A": {"W": [2.6, 2.64, 2.67]}, "guest_hirshfeld_moment_muB": 3.86, "guest_bader_charge_e": 0.61, "largest_move_of_a_sheet_atom_A": 0.09, "cell_moment_muB": {"r²SCAN+rVV10": 3.0, "HSE06+rVV10": 3.0, "rev-vdW-DF2": 3.0, "RPBE": 3.0}, "highest_filled_and_lowest_empty_level_from_the_upper_vacuum_eV": {"r²SCAN+rVV10": [-5.48, -4.33], "HSE06+rVV10": [-5.72, -4.18]}}, "landing_from_below": {"height_A": -3.22, "nearest_neighbours_A": {"S": [2.49, 2.52, 2.52], "W": [3.17]}, "guest_hirshfeld_moment_muB": 5.32, "guest_bader_charge_e": 0.79, "largest_move_of_a_sheet_atom_A": 0.09, "cell_moment_muB": {"r²SCAN+rVV10": 5.0, "HSE06+rVV10": 5.0, "rev-vdW-DF2": 5.0, "RPBE": 5.0}, "highest_filled_and_lowest_empty_level_from_the_upper_vacuum_eV": {"r²SCAN+rVV10": [-5.01, -4.58], "HSE06+rVV10": [-5.23, -4.43]}}, "top_of_the_path": {"height_A": 0.17, "nearest_neighbours_A": {"S": [2.25, 2.38, 2.42, 2.46], "W": [2.26, 2.31, 2.48, 3.07]}, "guest_hirshfeld_moment_muB": 1.72, "guest_bader_charge_e": 0.48, "sheet_bonds_opened": ["S–W from 2.37 to 3.30 Å"], "largest_move_of_a_sheet_atom_A": 0.99, "cell_moment_muB": {"r²SCAN+rVV10": 1.0, "HSE06+rVV10": 1.0, "rev-vdW-DF2": 1.0, "RPBE": 1.0}, "highest_filled_and_lowest_empty_level_from_the_upper_vacuum_eV": {"r²SCAN+rVV10": [-5.5, -4.85], "HSE06+rVV10": [-5.74, -4.79]}, "energy_of_bending_the_sheet_alone_eV": 4.45}, "path": {"about": "From above to below, in r²SCAN+rVV10, without the finer mesh. Energies count from the landing from above, and the images' include the smearing's entropy.", "steps": [{"minimum_eV": 0.0, "height_A": 1.9, "nearest_neighbours_A": {"W": [2.6, 2.64, 2.67]}}, {"hop": "climbed", "top_eV": 4.08, "images_height_A": [1.9, 1.38, 0.54, 1.05, 1.08, 0.17, -0.19, -0.5, -0.52], "images_eV": [0.0, 1.42, 4.03, 2.71, 2.34, 4.08, 3.83, 3.35, 3.33], "images_cell_moment_muB": [3.0, 3.0, 3.0, 3.0, 3.0, 1.0, 1.0, 1.0, 1.0], "its_dips_relaxed": [{"minimum_eV": 0.0, "height_A": 1.89, "nearest_neighbours_A": {"W": [2.61, 2.63, 2.67]}}]}, {"minimum_eV": 3.33, "height_A": -0.52, "nearest_neighbours_A": {"S": [2.19, 2.21, 2.37, 2.44], "W": [2.29, 2.59, 2.73, 3.04]}}, {"hop": "climbed", "top_eV": 3.46, "images_height_A": [-0.52, -0.51, -0.5, -0.86, -1.24], "images_eV": [3.33, 3.35, 3.46, 3.22, 3.14], "images_cell_moment_muB": [1.0, 1.0, 3.0, 3.0, 3.0]}, {"minimum_eV": 3.14, "height_A": -1.24, "nearest_neighbours_A": {"S": [2.16, 2.18, 2.31], "W": [2.3, 2.85, 3.07, 3.13]}}, {"hop": "climbed", "top_eV": 3.43, "images_height_A": [-1.24, -1.85, -2.64, -3.43, -3.38, -2.55, -2.1, -2.23, -2.3], "images_eV": [3.14, 3.14, 2.11, 1.88, 1.9, 2.66, 3.43, 3.32, 3.28], "images_cell_moment_muB": [3.0, 3.0, 3.0, 5.0, 5.0, 5.0, 3.0, 3.0, 3.0], "its_dips_relaxed": [{"minimum_eV": 1.75, "height_A": -3.27, "nearest_neighbours_A": {"S": [2.51, 2.51, 2.54], "W": [3.23]}}]}, {"minimum_eV": 3.28, "height_A": -2.3, "nearest_neighbours_A": {"S": [2.1, 2.58], "W": [2.67, 2.84, 3.12]}}, {"hop": "climbed", "top_eV": 3.43, "images_height_A": [-2.3, -2.25, -2.21, -2.1, -2.26, -2.45, -2.64, -2.97, -3.34], "images_eV": [3.28, 3.3, 3.36, 3.43, 3.38, 3.15, 2.51, 2.08, 1.89], "images_cell_moment_muB": [3.0, 3.0, 3.0, 3.0, 3.0, 3.0, 3.0, 5.0, 5.0]}, {"minimum_eV": 1.89, "height_A": -3.34, "nearest_neighbours_A": {"S": [2.53, 2.54, 2.58]}}, {"hop": "climbed", "top_eV": 2.0, "images_height_A": [-3.34, -3.37, -3.42, -3.43, -3.42, -3.39, -3.33, -3.26, -3.22], "images_eV": [1.89, 1.92, 1.98, 2.0, 1.98, 1.92, 1.83, 1.76, 1.74], "images_cell_moment_muB": [5.0, 5.0, 5.0, 5.0, 5.0, 5.0, 5.0, 5.0, 5.0]}, {"minimum_eV": 1.74, "height_A": -3.22, "nearest_neighbours_A": {"S": [2.49, 2.52, 2.52], "W": [3.17]}}], "crosses_this_far_from_the_axis_A": 1.9, "higher_paths_tops_eV": [4.53, 4.74]}, "structures": {"about": "Cartesian positions in Å, from r²SCAN+rVV10, of the guest and of 24 of the sheet's atoms about its way.", "cell": [[14.265, 8.236, 0.0], [-14.265, 8.236, 0.0], [0.0, 0.0, 17.0]], "empty": ["W 3.93 -3.19 -0.03", "W 2.26 -0.50 -0.12", "S 3.82 -1.36 1.51", "S 3.96 -1.36 -1.60", "S -3.84 1.38 1.53", "S -3.96 1.39 -1.59", "W -0.72 -0.42 -0.20", "S 0.77 -1.39 -1.75", "W -2.30 2.25 -0.09", "S -0.82 1.36 -1.75", "W 0.70 2.21 -0.12", "S 2.15 1.24 1.50", "S 2.37 1.37 -1.62", "W -2.32 -3.15 -0.02", "S -0.73 -4.01 1.53", "S -0.77 -4.12 -1.59", "W 0.80 -3.12 -0.10", "S 2.33 -4.03 1.52", "S 2.36 -4.13 -1.60", "S -3.90 -4.07 1.58", "S -3.95 -4.11 -1.53", "W -3.89 -0.43 -0.02", "S -2.17 -1.25 1.49", "S -2.35 -1.36 -1.65"], "landing_from_above": ["Mn 0.64 -1.27 1.75", "W 3.95 -3.20 -0.03", "W 2.31 -0.46 -0.13", "S 3.84 -1.37 1.52", "S 3.99 -1.38 -1.61", "S -3.83 1.38 1.52", "S -3.97 1.39 -1.60", "W -0.78 -0.37 -0.24", "S 0.78 -1.38 -1.73", "W -2.30 2.25 -0.12", "S -0.80 1.42 -1.80", "W 0.70 2.22 -0.13", "S 2.16 1.27 1.52", "S 2.37 1.41 -1.63", "W -2.34 -3.16 -0.02", "S -0.74 -4.02 1.54", "S -0.81 -4.14 -1.60", "W 0.80 -3.18 -0.11", "S 2.34 -4.05 1.53", "S 2.41 -4.15 -1.61", "S -3.91 -4.07 1.59", "S -3.97 -4.12 -1.52", "W -3.90 -0.43 -0.02", "S -2.17 -1.25 1.50", "S -2.39 -1.39 -1.67"], "landing_from_below": ["Mn 2.41 -0.44 -3.35", "W 3.92 -3.20 -0.04", "W 2.24 -0.43 -0.18", "S 3.79 -1.34 1.46", "S 3.98 -1.38 -1.62", "S -3.83 1.37 1.55", "S -3.95 1.39 -1.57", "W -0.75 -0.43 -0.19", "S 0.74 -1.42 -1.78", "W -2.29 2.23 -0.08", "S -0.82 1.36 -1.75", "W 0.72 2.24 -0.16", "S 2.17 1.27 1.48", "S 2.39 1.43 -1.67", "W -2.32 -3.16 -0.02", "S -0.73 -4.02 1.53", "S -0.79 -4.15 -1.60", "W 0.78 -3.16 -0.12", "S 2.31 -4.04 1.51", "S 2.37 -4.16 -1.61", "S -3.90 -4.07 1.59", "S -3.96 -4.11 -1.52", "W -3.89 -0.44 -0.01", "S -2.17 -1.26 1.50", "S -2.37 -1.37 -1.65"], "top_of_the_path": ["Mn -0.47 -1.82 0.18", "W 4.01 -3.26 -0.10", "W 2.31 -0.55 -0.13", "S 3.83 -1.44 1.48", "S 3.98 -1.38 -1.63", "S -3.95 1.46 1.57", "S -4.03 1.39 -1.59", "W -0.98 0.39 0.31", "S 0.82 -1.56 -1.65", "W -2.48 2.41 -0.10", "S -0.87 1.49 -1.71", "W 0.77 2.29 -0.15", "S 2.19 1.22 1.49", "S 2.37 1.33 -1.64", "W -2.50 -3.24 0.04", "S -0.63 -3.91 1.45", "S -0.84 -4.17 -1.61", "W 1.09 -3.45 -0.28", "S 2.47 -4.19 1.47", "S 2.61 -4.33 -1.80", "S -3.98 -4.13 1.67", "S -4.01 -4.13 -1.55", "W -3.94 -0.39 0.07", "S -2.26 -1.21 1.69", "S -2.22 -1.31 -1.35"]}, "run_times": ["relaxation with r²SCAN+rVV10 in our DFT code (3 atoms): 5 s on 8 vCPUs (AMD EPYC).", "starting structures, relaxed by the learned potential PET-MAD-S 1.6 (79 atoms): 59 s on 4 vCPUs (AMD EPYC).", "r²SCAN+rVV10 relaxations in our DFT code, with searches for lower electronic states, 39 runs (79 to 80 atoms): 67 to 1,572 s each on 16 vCPUs (AMD EPYC, AMD EPYC 9755, Intel Xeon).", "a search for resting places and paths, by the learned potential PET-MAD-S 1.6 (80 atoms): 1,741 s on 8 vCPUs (Intel Xeon).", "r²SCAN+rVV10 climbing elastic band in our DFT code, with a search for lower electronic states at its top, 14 runs (80 atoms): 953 to 4,374 s each on 16 vCPUs (AMD EPYC, AMD EPYC 9755, Intel Xeon).", "single points in our DFT code, with searches for lower electronic states, by r²SCAN+rVV10, rev-vdW-DF2, RPBE, 5 runs (1 to 80 atoms): 38 to 1,078 s each on 16 vCPUs (AMD EPYC, Intel Xeon).", "HSE06+rVV10 single point in our DFT code, started from r²SCAN+rVV10's, with searches for lower electronic states, 3 runs (80 atoms): 1,177 to 1,860 s each on 16 vCPUs (Intel Xeon).", "single points in our DFT code, with searches for lower electronic states, by r²SCAN+rVV10 (79 atoms): 368 s on 16 vCPUs (Intel Xeon).", "HSE06+rVV10 single point in our DFT code, started from r²SCAN+rVV10's, with searches for lower electronic states, 2 runs (1 to 79 atoms): 14 to 31 s each on one H200.", "r²SCAN+rVV10 relaxation of the solid metal in our DFT code (2 atoms): 13 s on 8 vCPUs (AMD EPYC)."]}